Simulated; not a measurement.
{"formula": "Ba5Sr5In2", "space_group": "C2/m", "property": "magnetic moments under pressure", "method": {"name": "r²SCAN, from cells of slightly less and more volume with the shape and atoms relaxed, at 0 K", "program": "dft", "known_error": "In our tests of r²SCAN on three strongly magnetic metals, the net moment's fall with pressure was within 12% of the measured one in two of them, but three times too small in YFe₂, and in 29 crystals whose d ln m/d ln V was 1 or more, another meta-GGA found no magnetic order in half, and typically differed by a factor of two in the rest."}, "caution": "The crystal's structure or ground state is in some doubt; see the notes after the results.", "values": {"log_moment_slope_with_log_volume": 0.56, "hydrostatic_bulk_modulus_GPa": 12.7}, "structure": {"cell": {"a": 19.034, "b": 5.951, "c": 12.556, "beta": 120.37}, "sites": [["Ba", "2a", 0, 0, 0], ["Ba", "4i", 0.1166, 0, 0.8093], ["Ba", "4i", 0.1694, 0, 0.5071], ["Sr", "2d", 0, 0.5, 0.5], ["Sr", "4i", 0.2403, 0, 0.17], ["Sr", "4i", 0.4267, 0, 0.7877], ["In", "4i", 0.3603, 0, 1.0019]], "relaxed_in": "r²SCAN", "starting_structure": "a calculated one from the Alexandria database"}, "ground_state": {"method": "r²SCAN", "program": "dft", "energy_above_hull_meV_per_atom": 72, "magnetic_order": "ferrimagnetic"}, "notes_on_the_results": {"notes": ["With 2% less and more volume (steps of 0.02 in ln V), and the shape and atoms relaxed, in the same magnetic order, the pressure changes by +0.26 and −0.25 GPa, which is a bulk modulus of 12.7 GPa. Each 1% of volume changes a by 0.32%, b by 0.19% and c by 0.44%, and the angles too.", "The integral of the spin density's size, which is 0.37 μB per atom, changes by −1.22% when squeezed and by +1.04% when stretched, so d ln m/d ln V is 0.56. The net moment changes by +0.013 and −0.014 μB per formula unit.", "The remaining notes are on the crystal's structure and ground state.", "DFT often gives a metal weak moments that the real one lacks, so this one's may not be real."]}, "run_times": {"this_property": ["r²SCAN relaxation in a fixed cell, 7 runs (12 atoms, 144 k-points, spin-polarised): from 58 s (1 step) to 5.5 min (4 steps) on 16 vCPUs, summing to 20 min."]}}